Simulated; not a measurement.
{"formula": "Ca2CrF6", "space_group": "P4_2/mnm", "property": "magnetic ordering temperature, exchange couplings and magnons", "method": {"name": "r²SCAN+U (U = 1 eV on Cr) fit to collinear orders' energies, with a classical Monte Carlo", "program": "The DFT code and UppASD 6.0.2", "known_error": "On oxides and fluorides with a U it was mostly too low, and came within a quarter of the measured ordering temperature for 7 of 9 in our first test but only 1 of 11 in a second, where it gave 0.1 to 2 times the measured one, and it was far too high for a ferromagnetic iodide."}, "notes": ["These values belong to the calculated collinear order, which may well not be the real one, and another order would have others.", "The couplings are from the energies of collinear orders, with the relaxed crystal held. 10 runs were made, in cells of up to 36 atoms. The k-meshes have 24 to 75 points.", "The Curie–Weiss temperature is much rougher than an ordering temperature, and can have the wrong sign where couplings compete.", "A coupling's neighbours are the number of such pairs that an atom of its first site has, on average.", "With the same couplings, quantum spins S would have mean-field and Curie–Weiss temperatures (S + 1)/S times as large as these classical ones.", "With a U the couplings and magnons may still be too strong. Classical spins order too low, which can hide that in the temperature.", "The remaining notes are on the crystal's structure and ground state.", "In our tests on five chlorides and bromides, the gap in r²SCAN with a U was up to 1.5 eV too narrow. We have tested no fluoride, whose gap may be several eV too narrow.", "r²SCAN+U can choose the wrong magnetic order, or give one to a crystal that really has none."], "caution": "The crystal's structure or ground state is in some doubt; see the notes after the results.", "structure": {"cell": {"a": 4.987, "c": 10.617}, "sites": [["Ca", "4e", 0, 0, 0.3344], ["Cr", "2a", 0, 0, 0], ["F", "4f", 0.285, 0.285, 0], ["F", "8j", 0.3125, 0.3125, 0.3369]], "relaxed_in": "r²SCAN+U (U = 1 eV on Cr)", "starting_structure": "a calculated one from the Alexandria database"}, "values": {"curie_temperature_K": 1.2, "mean_field_temperature_K": 1.6, "curie_weiss_temperature_K": 1.6, "model_keeps_the_order": true, "magnon_bandwidth_meV": 0.32, "spin_wave_stiffness_meV_Å2": 1.0, "exchange_stiffness_pJ_per_m": 0.01, "mean_spins_with_what_they_induce_μB": {"Cr": 4.0}, "chief_couplings": [{"pair": "Cr–Cr", "distance_Å": 4.99, "neighbours": 4, "J_meV": 0.05}, {"pair": "Cr–Cr", "distance_Å": 6.37, "neighbours": 8, "J_meV": 0.03}, {"pair": "Cr–Cr", "distance_Å": 7.05, "neighbours": 2, "J_meV": -0.01}]}, "ground_state": {"method": "r²SCAN+U", "program": "dft", "energy_above_hull_meV_per_atom": 98, "magnetic_order": "ferromagnetic", "kind_of_order_is_decided_in_this_method": false}, "notes_on_the_results": {"notes": ["They are fitted to E = −Σ J e·e over pairs of unit vectors, so a positive J favours parallel spins. There are 3 couplings, out to 7.1 Å, which take in those of longer bonds. The fit has no separate term for one bond within that reach, at 7.05 Å, so its coupling is either missing or taken in by others. The fit misses the energies by 0.00 meV per spin, where those energies span 0.33 meV per spin.", "All of one atom's couplings add up to: Cr +0.41 meV.", "In the model this order is stable against every small turn, so no spiral, canting or other order lies lower.", "The magnons are from linear spin-wave theory without anisotropy. Their stiffness is the geometric mean of three principal values that run from 0.85 to 1.6 meV Å².", "The remaining notes are on the crystal's structure and ground state.", "The magnetic order is undecided, since the lowest states are too close to rank with confidence.", "The gap depends on the order: in r²SCAN+U and on the same k-points, another state, with opposed spins and no net moment, has a gap that is 0.06 eV wider."]}, "run_times": {"this_property": ["r²SCAN+U single point, 2 runs (18 atoms, 75 k-points, spin-polarised): 20 to 24 s each on 4 vCPUs (AMD EPYC).", "r²SCAN+U single point, 8 runs (36 atoms, spin-polarised): from 9 s (24 k-points) to 21 s (36 k-points) on 16 vCPUs (AMD EPYC), summing to 1.9 min.", "UppASD, classical Heisenberg Monte Carlo temperature scan with the model's ground state and spin waves (2 spins and 14 couplings per cell, supercells of some thousands of spins): 24 s on 16 vCPUs (AMD EPYC).", "Together these used 40 vCPU-minutes."]}}